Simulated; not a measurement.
{"formula": "HoNi2Si2", "space_group": "I4/mmm", "property": "plasma frequency and Fermi velocity", "method": {"name": "r²SCAN", "program": "Our DFT code and BoltzTraP2 26.3.1", "known_error": "In our tests on 28 metals, its plasma frequencies missed the measured ones by 13% in the median and were mostly too high, most of all in the magnets Fe and FeSn, at 1.7 and 2.6 times the measured."}, "notes": ["BoltzTraP2 interpolated the bands from 264 irreducible k-points. The sums over the Fermi surface are at 300 K, without spin–orbit coupling. The plasma frequency is Drude's, unscreened. All electrons are taken to have one mean free path λ, which isn't calculated. Correlations that make electrons heavier are left out.", "The remaining notes are on the crystal's structure and ground state.", "Ho is calculated as trivalent, with its 4f electrons held in the core, so their moment and levels are left out. Its PAW file is pslibrary's, regenerated with an added f projector that was set by agreement with VASP."], "structure": {"cell": {"a": 3.929, "c": 9.461}, "sites": [["Ho", "2a", 0, 0, 0], ["Ni", "4d", 0, 0.5, 0.25], ["Si", "4e", 0, 0, 0.3728]], "relaxed_in": "r²SCAN", "starting_structure": "a calculated one from the Materials Project"}, "values": {"plasma_frequency_eV": 5.08, "rms_fermi_velocity_1e5_m_per_s": 4.76, "resistivity_times_mean_free_path_1e-16_ohm_m2": 10.1, "lowest_plasma_frequency_eV": 4.59, "highest_plasma_frequency_eV": 5.94, "resistivity_times_mean_free_path_along_best_axis_1e-16_ohm_m2": 8.04, "resistivity_times_mean_free_path_along_worst_axis_1e-16_ohm_m2": 11.7}, "ground_state": {"method": "r²SCAN", "program": "our DFT code", "energy_above_hull_meV_per_atom": 0, "magnetic_order_without_4f_moments": "none"}, "notes_on_the_results": {"notes": ["The plasma frequency is 4.59 eV in the ab plane and 5.94 along c, with a root mean square of 5.08. On their own k-mesh, these sums have 0.64 states per eV and atom at the Fermi level.", "The resistivity times λ is 11.7 × 10⁻¹⁶ Ω m² in the ab plane and 8.04 along c, with a harmonic mean of 10.1."]}, "run_times": {"this_property": ["Our DFT code, r²SCAN single point with band energies, 3 runs (5 atoms, 600 k-points): from 9 s (bands at 100 k-points) to 13 s (bands at 320 k-points) on 4 vCPUs (AMD EPYC), summing to 33 s.", "BoltzTraP2, band interpolation and Boltzmann transport, 2 runs (5 atoms, 4 bands): 8 s (100 irreducible k-points) and 9 s (264 irreducible k-points) on 4 vCPUs (AMD EPYC).", "Together these used 3.3 vCPU-minutes."]}}